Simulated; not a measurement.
{"series": "Ions by the loss of I from GeIₙ, in the gas", "what_changes": "the number of I ligands, n", "about": "These values are gathered from the members' own records, and the series may have further members that aren't given here. A pair of members is compared in the methods that have both. The methods disagree on it if two put it in opposite orders, each by more than any stated margin, and it's otherwise too close to tell if one is within that margin. Signs are counted likewise. A percentage is null where the mean size is within the margin. Agreement between methods doesn't show that they're right.", "quantities": [{"quantity": "the threshold at 0 K of dissociative attachment, with the electron on what is lost, in eV", "methods_and_checks": ["A threshold is the least energy that an electron has to bring for the parts at rest, with no barrier or resonance calculated, and a negative one means that the step gives out energy. Single points in PySCF, in a triple-zeta basis with diffuse functions (quadruple zeta for CCSD(T)), on ωB97X-D3(BJ) structures, with a shared spin–orbit shift and, unless the value is vertical, zero-point energy. A member may never have been made. Each ion has the lowest form that any start reached. Other isomers weren't searched for, and may lie lower. Thresholds of attachment aren't checked against measurements."], "members": [{"member": "e⁻ + GeI → Ge + I⁻", "note": "One determinant may give only part of the spin–orbit lowering of the free Ge, so thresholds that produce it may be too high.", "ωB97M-V": -0.15, "PBE0-D3(BJ)": 0.01, "r²SCAN-D4": 0.02, "B2GP-PLYP-D3(BJ)": 0.0, "CCSD(T)": -0.16}, {"member": "e⁻ + GeI2 → GeI + I⁻", "ωB97M-V": -0.37, "PBE0-D3(BJ)": -0.23, "r²SCAN-D4": -0.27, "B2GP-PLYP-D3(BJ)": -0.2, "CCSD(T)": -0.35}, {"member": "e⁻ + GeI3 → GeI2 + I⁻", "ωB97M-V": -1.97, "PBE0-D3(BJ)": -1.76, "r²SCAN-D4": -1.77, "B2GP-PLYP-D3(BJ)": -1.8, "CCSD(T)": -1.95}, {"member": "e⁻ + GeI4 → GeI3 + I⁻", "ωB97M-V": -0.72, "PBE0-D3(BJ)": -0.69, "r²SCAN-D4": -0.84, "B2GP-PLYP-D3(BJ)": -0.58, "CCSD(T)": -0.68}], "agreement": {"margin": 0.05, "all methods": {"on_each_member's_sign": {"agree": 3, "disagree": 0, "too_close_to_tell": 1}, "on_each_pair's_order": {"agree": 6, "disagree": 0}}, "PBE0-D3(BJ) against ωB97M-V": {"on_each_member's_sign": {"agree": 3, "disagree": 0, "too_close_to_tell": 1}, "on_each_pair's_order": {"agree": 6, "disagree": 0}, "mean_difference": 0.135, "mean_absolute_difference_as_percent_of_the_mean_size": 16.8, "mean_absolute_difference_in_changes_between_members_as_percent_of_their_mean_size": 9.6}, "r²SCAN-D4 against ωB97M-V": {"on_each_member's_sign": {"agree": 3, "disagree": 0, "too_close_to_tell": 1}, "on_each_pair's_order": {"agree": 6, "disagree": 0}, "mean_difference": 0.0875, "mean_absolute_difference_as_percent_of_the_mean_size": 18.4, "mean_absolute_difference_in_changes_between_members_as_percent_of_their_mean_size": 17.7}, "B2GP-PLYP-D3(BJ) against ωB97M-V": {"on_each_member's_sign": {"agree": 3, "disagree": 0, "too_close_to_tell": 1}, "on_each_pair's_order": {"agree": 6, "disagree": 0}, "mean_difference": 0.157, "mean_absolute_difference_as_percent_of_the_mean_size": 19.6, "mean_absolute_difference_in_changes_between_members_as_percent_of_their_mean_size": 1.9}, "CCSD(T) against ωB97M-V": {"on_each_member's_sign": {"agree": 4, "disagree": 0}, "on_each_pair's_order": {"agree": 6, "disagree": 0}, "mean_difference": 0.0175, "mean_absolute_difference_as_percent_of_the_mean_size": 2.8, "mean_absolute_difference_in_changes_between_members_as_percent_of_their_mean_size": 2.6}}}, {"quantity": "the threshold at 0 K of dissociative ionisation, in eV", "methods_and_checks": ["A threshold is the least energy that an electron has to bring for the parts at rest, with no barrier or resonance calculated, and a negative one means that the step gives out energy. Single points in PySCF, in a triple-zeta basis with diffuse functions (quadruple zeta for CCSD(T)), on ωB97X-D3(BJ) structures, with a shared spin–orbit shift and, unless the value is vertical, zero-point energy. A member may never have been made. Each ion has the lowest form that any start reached. Other isomers weren't searched for, and may lie lower. The check that follows covers only the members that are marked as within it. On 16 measured thresholds of dissociative ionisation (of halomethanes, three hydrides and three carbonyls), ωB97M-V is off by a mean of 0.25 eV (2.1%), which passes the limit of 3% that was set beforehand, as do its trends."], "members": [{"member": "e⁻ + GeI → Ge⁺ + I + 2 e⁻", "ωB97M-V": 10.43, "PBE0-D3(BJ)": 10.8, "r²SCAN-D4": 10.98, "B2GP-PLYP-D3(BJ)": 10.63, "CCSD(T)": 10.57}, {"member": "e⁻ + GeI2 → GeI⁺ + I + 2 e⁻", "ωB97M-V": 9.76, "PBE0-D3(BJ)": 9.99, "r²SCAN-D4": 10.03, "B2GP-PLYP-D3(BJ)": 9.86, "CCSD(T)": 9.77}, {"member": "e⁻ + GeI3 → GeI2⁺ (rearranged) + I + 2 e⁻", "note": "GeI2⁺ has 1 new I–I contact at a bonding distance (3.13 Å). So this value isn't comparable with an intact ion's.", "ωB97M-V": 9.86, "PBE0-D3(BJ)": 10.03, "r²SCAN-D4": 10.07, "B2GP-PLYP-D3(BJ)": 9.96, "CCSD(T)": 9.92}, {"member": "e⁻ + GeI4 → GeI3⁺ + I + 2 e⁻", "ωB97M-V": 9.85, "PBE0-D3(BJ)": 9.91, "r²SCAN-D4": 9.83, "B2GP-PLYP-D3(BJ)": 9.85, "CCSD(T)": 9.8}], "agreement": {"margin": 0.05, "all methods": {"on_each_member's_sign": {"agree": 4, "disagree": 0}, "on_each_pair's_order": {"agree": 3, "disagree": 1, "too_close_to_tell": 2}}, "PBE0-D3(BJ) against ωB97M-V": {"on_each_member's_sign": {"agree": 4, "disagree": 0}, "on_each_pair's_order": {"agree": 3, "disagree": 1, "too_close_to_tell": 2}, "mean_difference": 0.208, "mean_absolute_difference_as_percent_of_the_mean_size": 2.1, "mean_absolute_difference_in_changes_between_members_as_percent_of_their_mean_size": 49.0}, "r²SCAN-D4 against ωB97M-V": {"on_each_member's_sign": {"agree": 4, "disagree": 0}, "on_each_pair's_order": {"agree": 3, "disagree": 1, "too_close_to_tell": 2}, "mean_difference": 0.253, "mean_absolute_difference_as_percent_of_the_mean_size": 2.6, "mean_absolute_difference_in_changes_between_members_as_percent_of_their_mean_size": 87.6}, "B2GP-PLYP-D3(BJ) against ωB97M-V": {"on_each_member's_sign": {"agree": 4, "disagree": 0}, "on_each_pair's_order": {"agree": 4, "disagree": 0, "too_close_to_tell": 2}, "mean_difference": 0.1, "mean_absolute_difference_as_percent_of_the_mean_size": 1.0, "mean_absolute_difference_in_changes_between_members_as_percent_of_their_mean_size": 29.7}, "CCSD(T) against ωB97M-V": {"on_each_member's_sign": {"agree": 4, "disagree": 0}, "on_each_pair's_order": {"agree": 4, "disagree": 0, "too_close_to_tell": 2}, "mean_difference": 0.04, "mean_absolute_difference_as_percent_of_the_mean_size": 0.7, "mean_absolute_difference_in_changes_between_members_as_percent_of_their_mean_size": 30.7}}}, {"quantity": "the threshold at 0 K of dissociative attachment, with the electron on what remains, in eV", "methods_and_checks": ["A threshold is the least energy that an electron has to bring for the parts at rest, with no barrier or resonance calculated, and a negative one means that the step gives out energy. Single points in PySCF, in a triple-zeta basis with diffuse functions (quadruple zeta for CCSD(T)), on ωB97X-D3(BJ) structures, with a shared spin–orbit shift and, unless the value is vertical, zero-point energy. A member may never have been made. Each ion has the lowest form that any start reached. Other isomers weren't searched for, and may lie lower. Thresholds of attachment aren't checked against measurements."], "members": [{"member": "e⁻ + GeI → Ge⁻ + I", "ωB97M-V": 1.62, "PBE0-D3(BJ)": 1.67, "r²SCAN-D4": 1.59, "B2GP-PLYP-D3(BJ)": 1.75, "CCSD(T)": 1.5}, {"member": "e⁻ + GeI2 → GeI⁻ + I", "ωB97M-V": 1.1, "PBE0-D3(BJ)": 1.22, "r²SCAN-D4": 1.14, "B2GP-PLYP-D3(BJ)": 1.28, "CCSD(T)": 1.07}, {"member": "e⁻ + GeI3 → GeI2⁻ + I", "ωB97M-V": -0.95, "PBE0-D3(BJ)": -0.69, "r²SCAN-D4": -0.7, "B2GP-PLYP-D3(BJ)": -0.71, "CCSD(T)": -0.91}, {"member": "e⁻ + GeI4 → GeI3⁻ + I", "ωB97M-V": -1.61, "PBE0-D3(BJ)": -1.39, "r²SCAN-D4": -1.47, "B2GP-PLYP-D3(BJ)": -1.36, "CCSD(T)": -1.51}], "agreement": {"margin": 0.05, "all methods": {"on_each_member's_sign": {"agree": 4, "disagree": 0}, "on_each_pair's_order": {"agree": 6, "disagree": 0}}, "PBE0-D3(BJ) against ωB97M-V": {"on_each_member's_sign": {"agree": 4, "disagree": 0}, "on_each_pair's_order": {"agree": 6, "disagree": 0}, "mean_difference": 0.162, "mean_absolute_difference_as_percent_of_the_mean_size": 12.3, "mean_absolute_difference_in_changes_between_members_as_percent_of_their_mean_size": 6.2}, "r²SCAN-D4 against ωB97M-V": {"on_each_member's_sign": {"agree": 4, "disagree": 0}, "on_each_pair's_order": {"agree": 6, "disagree": 0}, "mean_difference": 0.1, "mean_absolute_difference_as_percent_of_the_mean_size": 8.7, "mean_absolute_difference_in_changes_between_members_as_percent_of_their_mean_size": 8.0}, "B2GP-PLYP-D3(BJ) against ωB97M-V": {"on_each_member's_sign": {"agree": 4, "disagree": 0}, "on_each_pair's_order": {"agree": 6, "disagree": 0}, "mean_difference": 0.2, "mean_absolute_difference_as_percent_of_the_mean_size": 15.2, "mean_absolute_difference_in_changes_between_members_as_percent_of_their_mean_size": 3.6}, "CCSD(T) against ωB97M-V": {"on_each_member's_sign": {"agree": 4, "disagree": 0}, "on_each_pair's_order": {"agree": 6, "disagree": 0}, "mean_difference": -0.0025, "mean_absolute_difference_as_percent_of_the_mean_size": 5.5, "mean_absolute_difference_in_changes_between_members_as_percent_of_their_mean_size": 6.2}}}]}